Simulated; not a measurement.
{"formula": "Zr4Fe4Si7", "space_group": "I4/mmm", "property": "phonon spectrum", "method": {"name": "harmonic phonons by finite displacements in r²SCAN", "program": "The DFT code for the forces and phonopy 4.13 for the interpolation, with our own scripts for the force constants and sums", "known_error": "In our tests on crystals that r²SCAN makes magnetic metals, the highest optical frequency at Γ, without any longitudinal shift, was typically 4% from the measured one and at worst 19% (12 crystals), but it gave a stable ferromagnet (hcp Co) a large imaginary mode in two programs."}, "notes": ["The force constants are from frozen waves at 9 distinct wavevectors, on a superlattice that is at least 19 Å across.", "The k-mesh stands for a supercell 37 Å across, and not the 48 or more that we aim at in a metal, to keep within our limits on one calculation's memory and time.", "The electrons are smeared by 0.15 eV, which weakens any anomaly that comes from the Fermi surface.", "The sums over the modes are given whether or not the crystal survives to each temperature, and leave out anharmonicity, thermal expansion, the electrons' part and the spins' part.", "The k-points can move a metal's low modes far: in our tests a denser mesh raised one by half in one metal, and made a large imaginary one real in another.", "An instability that the Fermi surface causes between the calculated wavevectors could be missed, as could a weak one to a uniform strain.", "The Debye temperature is that of a Debye spectrum with the same mean frequency, and can lie far from the usual one, which rests on the sound waves.", "The dispersion's lines are in the reciprocal axes of the conventional cell, and run from Γ up to the wave that doubles the primitive cell. A point with * is interpolated, which is least sure for the lowest branches, and can make a real mode imaginary.", "Wavevectors q are in the reciprocal axes of the conventional cell. After ≡ comes the shortest equivalent one.", "The remaining notes are on the crystal's structure and ground state.", "r²SCAN can give a metal moments that are too large, or that the real one lacks, and can choose the wrong order."], "values": {"has_imaginary_modes": false, "highest_frequency_cm-1": 458, "optical_frequencies_at_gamma_cm-1": [123, 123, 125, 127, 130, 135, 140, 142, 142, 146, 146, 158, 158, 160, 166, 168, 173, 173, 173, 174, 174, 182, 186, 186, 191, 194, 194, 196, 198, 198, 201, 205, 215, 215, 218, 223, 232, 232, 236, 237, 241, 241, 248, 249, 251, 251, 253, 256, 264, 274, 279, 279, 285, 295, 295, 302, 302, 303, 304, 311, 315, 315, 315, 317, 323, 323, 324, 325, 338, 338, 338, 338, 349, 350, 350, 350, 384, 388, 390, 390, 400, 403, 411, 422, 422, 440, 454], "frequencies_at_zone_boundary_cm-1": {"q = (1/2, 1/2, 0)": [63, 75, 79, 79, 122, 123, 128, 138, 142, 142, 143, 146, 147, 149, 151, 160, 163, 164, 165, 168, 168, 173, 177, 180, 181, 182, 186, 189, 190, 191, 192, 192, 194, 196, 199, 207, 213, 224, 228, 234, 236, 236, 237, 238, 243, 243, 244, 250, 254, 256, 262, 264, 266, 276, 283, 290, 291, 296, 299, 300, 306, 309, 311, 311, 314, 315, 318, 318, 322, 326, 328, 332, 332, 337, 338, 350, 351, 351, 363, 385, 388, 389, 393, 397, 407, 410, 421, 422, 438, 456], "q = (0, 0, 1) ≡ (1, 0, 0)": [93, 95, 95, 103, 107, 107, 112, 114, 144, 149, 154, 154, 158, 160, 160, 160, 161, 163, 166, 166, 170, 174, 174, 175, 182, 183, 183, 185, 185, 186, 194, 195, 195, 197, 202, 208, 212, 219, 219, 228, 232, 236, 236, 238, 240, 240, 241, 241, 247, 258, 259, 264, 264, 279, 279, 292, 292, 293, 296, 301, 301, 312, 313, 313, 313, 313, 315, 319, 326, 326, 330, 332, 336, 336, 340, 342, 354, 361, 361, 387, 388, 393, 393, 394, 410, 410, 419, 423, 438, 458], "q = (1/2, 0, 1/2)": [118, 130, 132, 134, 144, 145, 147, 150, 151, 152, 155, 157, 157, 160, 161, 164, 164, 168, 171, 173, 184, 185, 187, 192, 193, 193, 197, 198, 201, 205, 206, 206, 208, 209, 211, 215, 218, 220, 220, 224, 225, 225, 229, 232, 238, 240, 241, 245, 245, 248, 253, 257, 281, 282, 283, 287, 290, 291, 292, 294, 302, 306, 306, 310, 315, 315, 320, 321, 324, 325, 334, 334, 340, 342, 347, 352, 354, 359, 360, 361, 384, 388, 388, 392, 410, 413, 414, 417, 449, 449]}, "dispersion_cm-1": {"(ζ, 0, 0)": {"ζ = 0": [0, 0, 0, 123, 123, 125, 127, 130, 135, 140, 141, 141, 146, 146, 158, 158, 160, 166, 168, 173, 173, 173, 174, 174, 182, 186, 186, 191, 193, 193, 196, 198, 198, 201, 205, 215, 215, 218, 223, 232, 232, 236, 237, 241, 241, 248, 249, 251, 251, 253, 256, 264, 274, 279, 279, 285, 295, 295, 302, 302, 303, 304, 311, 315, 315, 315, 317, 323, 323, 324, 325, 338, 338, 338, 338, 349, 350, 350, 350, 384, 387, 390, 390, 400, 403, 411, 422, 422, 440, 454], "ζ = 1/2": [51, 58, 90, 104, 111, 114, 116, 129, 137, 145, 148, 150, 152, 156, 159, 161, 164, 165, 166, 167, 172, 174, 176, 176, 180, 181, 183, 188, 190, 192, 192, 194, 196, 198, 200, 206, 207, 226, 227, 232, 236, 237, 238, 238, 239, 245, 245, 250, 250, 254, 258, 259, 271, 279, 280, 292, 293, 294, 297, 302, 303, 311, 312, 312, 312, 313, 317, 318, 325, 327, 327, 332, 336, 336, 339, 347, 352, 356, 358, 385, 388, 390, 391, 398, 407, 411, 420, 422, 438, 455], "ζ = 1": [93, 95, 95, 103, 107, 107, 112, 114, 144, 149, 154, 154, 158, 160, 160, 160, 161, 163, 166, 166, 170, 174, 174, 175, 182, 183, 183, 185, 185, 186, 194, 195, 195, 197, 202, 208, 212, 219, 219, 228, 232, 236, 236, 238, 240, 240, 241, 241, 247, 258, 259, 264, 264, 279, 279, 292, 292, 293, 296, 301, 301, 312, 313, 313, 313, 313, 315, 319, 326, 326, 330, 332, 336, 336, 340, 342, 354, 361, 361, 387, 388, 393, 393, 394, 410, 410, 419, 423, 438, 458]}, "(ζ, ζ, 0)": {"ζ = 0": [0, 0, 0, 123, 123, 125, 127, 130, 135, 140, 141, 141, 146, 146, 158, 158, 160, 166, 168, 173, 173, 173, 174, 174, 182, 186, 186, 191, 193, 193, 196, 198, 198, 201, 205, 215, 215, 218, 223, 232, 232, 236, 237, 241, 241, 248, 249, 251, 251, 253, 256, 264, 274, 279, 279, 285, 295, 295, 302, 302, 303, 304, 311, 315, 315, 315, 317, 323, 323, 324, 325, 338, 338, 338, 338, 349, 350, 350, 350, 384, 387, 390, 390, 400, 403, 411, 422, 422, 440, 454], "ζ = 1/4*": [36, 39, 66, 103, 109, 123, 132, 135, 139, 141, 146, 147, 148, 153, 156, 157, 160, 167, 168, 170, 171, 172, 176, 176, 180, 182, 184, 191, 192, 194, 194, 194, 197, 197, 202, 207, 213, 225, 226, 233, 233, 236, 237, 238, 241, 247, 247, 250, 253, 255, 259, 260, 272, 277, 282, 289, 294, 296, 298, 300, 307, 309, 311, 311, 313, 314, 318, 321, 322, 325, 327, 334, 335, 338, 338, 349, 350, 350, 358, 384, 388, 390, 391, 399, 405, 411, 421, 422, 439, 455], "ζ = 1/2": [63, 75, 79, 79, 122, 123, 128, 138, 142, 142, 143, 146, 147, 149, 151, 160, 163, 164, 165, 168, 168, 173, 177, 180, 181, 182, 186, 189, 190, 191, 192, 192, 194, 196, 199, 207, 213, 224, 228, 234, 236, 236, 237, 238, 243, 243, 244, 250, 254, 256, 262, 264, 266, 276, 283, 290, 291, 296, 299, 300, 306, 309, 311, 311, 314, 315, 318, 318, 322, 326, 328, 332, 332, 337, 338, 350, 351, 351, 363, 385, 388, 389, 393, 397, 407, 410, 421, 422, 438, 456]}, "(0, 0, ζ)": {"ζ = 0": [0, 0, 0, 123, 123, 125, 127, 130, 135, 140, 141, 141, 146, 146, 158, 158, 160, 166, 168, 173, 173, 173, 174, 174, 182, 186, 186, 191, 193, 193, 196, 198, 198, 201, 205, 215, 215, 218, 223, 232, 232, 236, 237, 241, 241, 248, 249, 251, 251, 253, 256, 264, 274, 279, 279, 285, 295, 295, 302, 302, 303, 304, 311, 315, 315, 315, 317, 323, 323, 324, 325, 338, 338, 338, 338, 349, 350, 350, 350, 384, 387, 390, 390, 400, 403, 411, 422, 422, 440, 454], "ζ = 1/2": [117, 117, 138, 138, 143, 144, 146, 148, 153, 153, 154, 154, 160, 160, 161, 165, 165, 165, 167, 177, 183, 183, 190, 190, 195, 196, 197, 200, 204, 204, 204, 208, 208, 211, 212, 216, 219, 219, 222, 222, 226, 226, 227, 230, 236, 241, 241, 242, 246, 246, 255, 255, 279, 283, 283, 291, 291, 291, 291, 293, 295, 305, 307, 314, 314, 318, 322, 322, 324, 324, 332, 335, 341, 341, 344, 353, 354, 360, 360, 360, 384, 388, 388, 392, 410, 414, 414, 416, 449, 449], "ζ = 1": [93, 95, 95, 103, 107, 107, 112, 114, 144, 149, 154, 154, 158, 160, 160, 160, 161, 163, 166, 166, 170, 174, 174, 175, 182, 183, 183, 185, 185, 186, 194, 195, 195, 197, 202, 208, 212, 219, 219, 228, 232, 236, 236, 238, 240, 240, 241, 241, 247, 258, 259, 264, 264, 279, 279, 292, 292, 293, 296, 301, 301, 312, 313, 313, 313, 313, 315, 319, 326, 326, 330, 332, 336, 336, 340, 342, 354, 361, 361, 387, 388, 393, 393, 394, 410, 410, 419, 423, 438, 458]}}, "density_of_states": {"bin_width_cm-1": 25, "percent_of_modes": [0, 0, 0, 1, 3, 7, 12, 11, 9, 10, 4, 8, 11, 7, 4, 5, 4, 1, 1]}, "mean_frequency_cm-1": 253, "mean_frequency_by_element_cm-1": {"Zr": 184, "Fe": 240, "Si": 300}, "debye_temperature_of_the_mean_frequency_K": 486, "widest_gap_cm-1": 14, "branch_groups": [{"branches": 88, "range_cm-1": [0, 423], "kinetic_energy_percent": {"Si": 46, "Fe": 27, "Zr": 27}}, {"branches": 2, "range_cm-1": [437, 458], "kinetic_energy_percent": {"Si": 97}}], "zero_point_energy_meV_per_atom": 47.1, "vibrational_free_energy_meV_per_atom": {"50 K": 47, "100 K": 46, "200 K": 35, "298 K": 15, "600 K": -85, "1000 K": -277}, "vibrational_entropy_J_per_K_mol_atoms": {"50 K": 0.8, "100 K": 4.9, "200 K": 15.1, "298 K": 23.3, "600 K": 39.5, "1000 K": 52.0}, "isochoric_heat_capacity_J_per_K_mol_atoms": {"50 K": 2.5, "100 K": 10.2, "200 K": 18.8, "298 K": 21.8, "600 K": 24.1, "1000 K": 24.6}, "isochoric_specific_heat_at_298_K_J_per_g_K": 0.417, "mean_on_site_force_constant_N_per_m": {"Zr": 198, "Fe": 205, "Si": 162}, "rms_displacement_along_one_axis_at_298_K_Å": {"Zr": 0.058, "Fe": 0.058, "Si": 0.07}, "rms_displacement_along_one_axis_at_0_K_Å": {"Zr": 0.033, "Fe": 0.037, "Si": 0.048}, "rms_displacement_by_axis_at_298_K_Å": {"Zr": {"c": 0.054, "perpendicular to c": 0.059}, "Fe": {"c": 0.059, "perpendicular to c": 0.058}, "Si": {"c": 0.081, "perpendicular to c": 0.064}}}, "structure": {"cell": {"a": 13.122, "c": 4.996}, "sites": [["Zr", "8h", 0.3632, 0.3632, 0], ["Zr", "8i", 0.1973, 0, 0], ["Fe", "16k", 0.1478, 0.6478, 0.25], ["Si", "4e", 0, 0, 0.2489], ["Si", "8h", 0.2103, 0.2103, 0], ["Si", "8i", 0.4098, 0, 0], ["Si", "8j", 0.201, 0.5, 0]], "relaxed_in": "r²SCAN", "starting_structure": "a measured one from the Crystallography Open Database"}, "ground_state": {"method": "r²SCAN", "program": "dft", "energy_above_hull_meV_per_atom": 0, "magnetic_order": "antiferromagnetic"}, "notes_on_the_results": {"notes": ["The zone's boundary is listed only where a wave doubles the cell. The softest mode there has 60% of its kinetic energy on Zr, 21% on Si and 20% on Fe, and moves the atoms mostly along c.", "The forces are those of its calculated antiferromagnetic order at 0 K."]}, "run_times": {"this_property": ["r²SCAN single point, 94 runs (spin-polarised): from 89 s (60 atoms, 48 k-points) to 30 min (120 atoms, 24 k-points) on 16 vCPUs, summing to 18 h.", "r²SCAN single point, 48 runs (240 atoms, 12 k-points, spin-polarised): 11 to 42 min each on 32 vCPUs, summing to 21 h.", "phonopy, phonon spectrum and thermal properties from given force constants (30 atoms): 4 s on 4 vCPUs (Intel Xeon).", "phonopy, phonon density of states from given force constants (30 atoms): 3 s on 4 vCPUs (Intel Xeon).", "phonopy, phonon dispersion from given force constants (30 atoms): 2 s on 4 vCPUs (Intel Xeon).", "Together these used 962 vCPU-hours."]}}